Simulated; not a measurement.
{"material": "amorphous BaO on SiGe₃", "family": "amorphous insulators on silicon, germanium and other cubic channels", "design": {"channel": "SiGe3", "host": "Ba", "guest": null, "share": 0.2, "nitrogen": 0}, "what": "one periodic stack of amorphous BaO and SiGe₃(001), with two interfaces", "formula": "Ba53Ge64O69Si24", "method": "A stack is periodic, with two abrupt interfaces on SiGe₃(001), and has no native oxide, interlayer, hydrogen or fixed charge. The insulator has just enough extra anions to take the electrons of the faces' cut bonds. The channel is an unstrained, ordered cell of eight atoms, and not a random alloy. The insulator was melted and quenched between the faces by the learned potential PET-MAD, with every mass set to 25 u, under restraints that keep the channel whole, its back bonds free of anions, the anions apart and the film unpolarised. Then r²SCAN relaxed it for up to about eight steps at one k-point, with the channel's inner planes held, and lined up the two sides by the potentials at their atoms. The insulator's edges are medians over 6 cells of the glass alone, which PET-MAD quenched and r²SCAN relaxed. They are from PBE0 with 1/ε∞ of exact exchange, in one snapshot of PET-MAD's zero-point and 300 K vibrations. The channel's edges are HSE06's at r²SCAN's lattice, with the valence edge raised as spin–orbit coupling raises r²SCAN's. The code is our DFT code, but for the channel's lattice and spin–orbit shift and the glass's ε∞, which are VASP's.", "check_against_measurements": {"summary": "This method failed its check, against internal photoemission from one group on 12 channels and photoemission from seven groups on silicon. Between channels, a change in the insulator's conduction edge over the channel's valence edge was 0.68 eV off (root mean square), where 0.5 was allowed and predicting no change gives 0.70. A change of insulator was 0.69 eV off for electrons, against 0.64, and 0.87 for holes, against 0.92. Without silica, both were about twice as far off as predicting no change. Against internal photoemission, the conduction edges of insulators other than silica lay 0.5 eV too low on silicon, on average, and 0.5 eV too high on germanium. Barriers for holes were 0.7 eV too high on average, and Al₂O₃'s and HfO₂'s on silicon 0.9 to 2.3 eV too high. Nine of the alloy channels weren't compared, SiGe among them. The channel's gap, which the barrier for electrons subtracts, is unchecked, as are the density, the permittivity and the bonds.", "properties": {}}, "caveats": ["The potential feels no long-range field, and it sets where the ions near the interface end up, and so the interface's dipole. Melting eight pairs again in r²SCAN moved their mean barriers by up to 0.7 eV, and the standard errors leave that out.", "A stack has a gap if r²SCAN gives it over 0.3 eV at its one k-point. The others are averaged in, and the mean is unsound if they are the majority.", "By our own rule, a cell is partly crystallised if its cations' strongest Bragg peak is over half a perfect crystal's. Glassy ones have 0.15 to 0.4 of it, and some lie between.", "The hybrid's gaps of these glasses can miss those of real films by about 2 eV either way. Silica's is 9.9 eV against a measured 8.9 (Afanas'ev and Stesmans, 2000)."], "this_stack": {"electron_barrier_ev": 1.489, "hole_barrier_ev": 1.39, "r2scan_gap_at_one_k_point_ev": 1.21}, "mean_of_all_stacks": {"electron_barrier_ev": 1.298, "hole_barrier_ev": 1.581, "percent_with_a_gap": 100.0}, "partly_crystallised": false, "strongest_bragg_peak_of_the_cations": 0.417, "mean_atom_of_the_channel_faces": {"bonds_to_insulator_anions": 2.0, "bonds_to_insulator_cations": 0.0, "bonds_along_the_face": 0.0, "share_with_under_four_bonds": 0.0}, "largest_force_left_ev_angstrom": 0.165, "quench_ps": 13.8, "structure_from_learned_potential": {"lattice_angstrom": [[11.229, 0.0, 0.0], [0.0, 11.229, 0.0], [0.0, 0.0, 38.893]], "sites_fractional": [["Ge", 0.0146, 0.0164, 0.3609], ["Ge", 0.2362, 0.2362, 0.3622], ["Ge", 0.0246, 0.5087, 0.3616], ["Ge", 0.2392, 0.7394, 0.3606], ["Ge", 0.5364, 0.0148, 0.3648], ["Ge", 0.7344, 0.242, 0.3605], ["Ge", 0.5257, 0.5092, 0.3605], ["Ge", 0.7404, 0.734, 0.356], ["Ge", 0.3802, 0.1175, 0.3284], ["Ge", 0.3788, 0.6219, 0.3261], ["Ge", 0.874, 0.1265, 0.3251], ["Ge", 0.8812, 0.6157, 0.3235], ["Si", 0.1316, 0.3733, 0.3245], ["Si", 0.1272, 0.877, 0.3248], ["Si", 0.6276, 0.374, 0.3227], ["Si", 0.6321, 0.8817, 0.324], ["Si", 0.2523, 0.9996, 0.2903], ["Si", 0.2517, 0.4999, 0.2897], ["Si", 0.753, 0.0017, 0.2888], ["Si", 0.7511, 0.4968, 0.2884], ["Ge", 0.0015, 0.2525, 0.2894], ["Ge", 0.002, 0.7522, 0.2891], ["Ge", 0.4975, 0.2484, 0.2898], ["Ge", 0.5022, 0.7538, 0.29], ["Ge", 0.1264, 0.1236, 0.2526], ["Ge", 0.3736, 0.3764, 0.2526], ["Ge", 0.1264, 0.6236, 0.2526], ["Ge", 0.3736, 0.8764, 0.2526], ["Ge", 0.6264, 0.1236, 0.2526], ["Ge", 0.8736, 0.3764, 0.2526], ["Ge", 0.6264, 0.6236, 0.2526], ["Ge", 0.8736, 0.8764, 0.2526], ["Ge", 0.0014, 0.9986, 0.2157], ["Ge", 0.2486, 0.2514, 0.2157], ["Ge", 0.0014, 0.4986, 0.2157], ["Ge", 0.2486, 0.7514, 0.2157], ["Ge", 0.5014, 0.9986, 0.2157], ["Ge", 0.7486, 0.2514, 0.2157], ["Ge", 0.5014, 0.4986, 0.2157], ["Ge", 0.7486, 0.7514, 0.2157], ["Ge", 0.3736, 0.1236, 0.1796], ["Ge", 0.3736, 0.6236, 0.1796], ["Ge", 0.8736, 0.1236, 0.1796], ["Ge", 0.8736, 0.6236, 0.1796], ["Si", 0.1264, 0.3764, 0.1796], ["Si", 0.1264, 0.8764, 0.1796], ["Si", 0.6264, 0.3764, 0.1796], ["Si", 0.6264, 0.8764, 0.1796], ["Si", 0.2486, 0.9986, 0.1444], ["Si", 0.2486, 0.4986, 0.1444], ["Si", 0.7486, 0.9986, 0.1444], ["Si", 0.7486, 0.4986, 0.1444], ["Ge", 0.0014, 0.2514, 0.1444], ["Ge", 0.0014, 0.7514, 0.1444], ["Ge", 0.5014, 0.2514, 0.1444], ["Ge", 0.5014, 0.7514, 0.1444], ["Ge", 0.1264, 0.1236, 0.1083], ["Ge", 0.3736, 0.3764, 0.1083], ["Ge", 0.1264, 0.6236, 0.1083], ["Ge", 0.3736, 0.8764, 0.1083], ["Ge", 0.6264, 0.1236, 0.1083], ["Ge", 0.8736, 0.3764, 0.1083], ["Ge", 0.6264, 0.6236, 0.1083], ["Ge", 0.8736, 0.8764, 0.1083], ["Ge", 0.0029, 0.9972, 0.0695], ["Ge", 0.2484, 0.2518, 0.0707], ["Ge", 0.9998, 0.5007, 0.0714], ["Ge", 0.2495, 0.7516, 0.0709], ["Ge", 0.5021, 0.9988, 0.0718], ["Ge", 0.7475, 0.253, 0.0711], ["Ge", 0.4987, 0.5016, 0.0695], ["Ge", 0.748, 0.753, 0.07], ["Ge", 0.3756, 0.1233, 0.0361], ["Ge", 0.3693, 0.6267, 0.0329], ["Ge", 0.8699, 0.1231, 0.0347], ["Ge", 0.8721, 0.6235, 0.0342], ["Si", 0.1277, 0.3808, 0.0356], ["Si", 0.1345, 0.8769, 0.0329], ["Si", 0.6268, 0.3792, 0.0339], ["Si", 0.6253, 0.8807, 0.0343], ["Si", 0.2788, 0.9861, 0.9992], ["Si", 0.2282, 0.5167, 0.9989], ["Si", 0.725, 0.0234, 0.9993], ["Si", 0.7674, 0.4811, 0.9991], ["Ge", 0.9824, 0.2725, 0.0012], ["Ge", 0.0238, 0.7274, 0.9988], ["Ge", 0.5162, 0.2334, 0.9997], ["Ge", 0.482, 0.7738, 0.998], ["O", 0.542, 0.2791, 0.6322], ["O", 0.9839, 0.7642, 0.956], ["O", 0.2041, 0.4636, 0.6494], ["O", 0.9864, 0.4818, 0.4048], ["Ba", 0.3866, 0.6819, 0.8471], ["O", 0.4901, 0.5069, 0.8778], ["Ba", 0.2824, 0.2571, 0.5075], ["Ba", 0.8585, 0.7554, 0.527], ["O", 0.7219, 0.4507, 0.4804], ["O", 0.1428, 0.2703, 0.8199], ["O", 0.6432, 0.012, 0.7019], ["O", 0.783, 0.3098, 0.3981], ["O", 0.6257, 0.8133, 0.5161], ["O", 0.567, 0.9951, 0.5887], ["Ba", 0.5998, 0.3269, 0.569], ["O", 0.2278, 0.8676, 0.8352], ["Ba", 0.0121, 0.9983, 0.9506], ["Ba", 0.9886, 0.1608, 0.593], ["O", 0.6417, 0.1271, 0.3791], ["O", 0.5279, 0.7307, 0.957], ["O", 0.8016, 0.7574, 0.3969], ["O", 0.2542, 0.0104, 0.4842], ["O", 0.7444, 0.0679, 0.7924], ["Ba", 0.8052, 0.1711, 0.7327], ["Ba", 0.5592, 0.7631, 0.587], ["O", 0.9287, 0.1303, 0.6579], ["O", 0.7579, 0.4602, 0.8044], ["Ba", 0.4746, 0.1287, 0.7375], ["Ba", 0.7181, 0.0463, 0.5357], ["Ba", 0.882, 0.5733, 0.6026], ["O", 0.1243, 0.1259, 0.375], ["O", 0.7963, 0.2301, 0.5626], ["O", 0.6661, 0.5528, 0.5651], ["Ba", 0.9034, 0.3865, 0.5224], ["O", 0.3365, 0.5011, 0.4888], ["O", 0.9925, 0.3822, 0.5997], ["Ba", 0.9828, 0.2458, 0.4286], ["O", 0.1312, 0.8119, 0.7156], ["O", 0.9679, 0.9805, 0.4028], ["Ba", 0.1296, 0.0753, 0.8507], ["Ba", 0.2069, 0.6729, 0.5097], ["O", 0.8408, 0.3775, 0.8846], ["O", 0.0219, 0.7274, 0.631], ["O", 0.3182, 0.1447, 0.8841], ["O", 0.6347, 0.0863, 0.8803], ["O", 0.344, 0.5612, 0.7948], ["Ba", 0.011, 0.3577, 0.6692], ["Ba", 0.2906, 0.0088, 0.4226], ["O", 0.8452, 0.7284, 0.8836], ["O", 0.8637, 0.5293, 0.6738], ["O", 0.2315, 0.0547, 0.9657], ["O", 0.4676, 0.263, 0.9573], ["Ba", 0.6262, 0.2543, 0.459], ["O", 0.6283, 0.6289, 0.3693], ["Ba", 0.2094, 0.6886, 0.6674], ["Ba", 0.6945, 0.0953, 0.6431], ["Ba", 0.7533, 0.7594, 0.9421], ["Ba", 0.1276, 0.8481, 0.5879], ["O", 0.8045, 0.1214, 0.4693], ["O", 0.5826, 0.7988, 0.8336], ["Ba", 0.3471, 0.3535, 0.8416], ["Ba", 0.5644, 0.5889, 0.5079], ["Ba", 0.4725, 0.0493, 0.924], ["O", 0.5063, 0.9619, 0.4059], ["O", 0.5227, 0.1795, 0.5132], ["Ba", 0.6495, 0.8657, 0.7717], ["Ba", 0.3796, 0.1067, 0.6101], ["Ba", 0.8345, 0.5017, 0.7447], ["O", 0.6813, 0.6863, 0.7312], ["O", 0.1202, 0.6047, 0.9865], ["O", 0.2452, 0.2303, 0.5712], ["O", 0.5087, 0.4613, 0.4031], ["O", 0.0917, 0.5423, 0.8779], ["O", 0.3289, 0.7666, 0.5539], ["O", 0.9503, 0.0368, 0.8908], ["O", 0.2691, 0.2764, 0.4047], ["O", 0.9349, 0.8278, 0.4731], ["Ba", 0.7737, 0.9369, 0.8536], ["O", 0.6276, 0.1221, 0.9854], ["Ba", 0.5272, 0.5203, 0.7565], ["Ba", 0.7549, 0.5244, 0.4206], ["O", 0.7858, 0.9739, 0.9649], ["Ba", 0.0157, 0.7587, 0.4194], ["Ba", 0.9798, 0.4164, 0.8347], ["O", 0.9812, 0.3278, 0.7379], ["Ba", 0.431, 0.951, 0.5219], ["O", 0.0175, 0.2399, 0.9576], ["Ba", 0.4364, 0.0068, 0.829], ["Ba", 0.9613, 0.4926, 0.9285], ["Ba", 0.2533, 0.7847, 0.7692], ["Ba", 0.6721, 0.2496, 0.8236], ["Ba", 0.5004, 0.5004, 0.9406], ["O", 0.0321, 0.6053, 0.5447], ["O", 0.2763, 0.1999, 0.7105], ["Ba", 0.0231, 0.0326, 0.4957], ["O", 0.7278, 0.5365, 0.9628], ["O", 0.2413, 0.9499, 0.6369], ["Ba", 0.3752, 0.366, 0.6739], ["O", 0.2539, 0.7894, 0.4032], ["Ba", 0.1331, 0.0234, 0.6876], ["Ba", 0.1848, 0.3278, 0.7589], ["Ba", 0.6489, 0.487, 0.6662], ["Ba", 0.1886, 0.4504, 0.5856], ["Ba", 0.2394, 0.2614, 0.9365], ["O", 0.2867, 0.461, 0.9653], ["Ba", 0.8687, 0.7548, 0.6783], ["Ba", 0.5379, 0.7927, 0.6906], ["O", 0.3809, 0.8939, 0.9851], ["O", 0.4303, 0.9237, 0.7648], ["Ba", 0.7922, 0.1964, 0.9175], ["O", 0.059, 0.273, 0.4884], ["O", 0.4392, 0.575, 0.6972], ["O", 0.951, 0.9509, 0.5523], ["O", 0.1423, 0.6142, 0.3721], ["O", 0.4623, 0.2214, 0.8009], ["Ba", 0.0657, 0.7527, 0.8828], ["Ba", 0.7457, 0.9435, 0.4354], ["Ba", 0.2983, 0.49, 0.4256], ["O", 0.8659, 0.3786, 0.9889], ["O", 0.6616, 0.3521, 0.7231], ["O", 0.6728, 0.7264, 0.6442], ["Ba", 0.6986, 0.5776, 0.8555]]}, "structure_after_r2scan": {"lattice_angstrom": [[11.229, 0.0, 0.0], [0.0, 11.229, 0.0], [0.0, 0.0, 38.893]], "sites_fractional": [["Ge", 0.0178, 0.0164, 0.3609], ["Ge", 0.2356, 0.2393, 0.3606], ["Ge", 0.019, 0.5066, 0.3609], ["Ge", 0.2335, 0.7374, 0.36], ["Ge", 0.5248, 0.0163, 0.3628], ["Ge", 0.7265, 0.2398, 0.3596], ["Ge", 0.5224, 0.5106, 0.3599], ["Ge", 0.735, 0.7357, 0.3568], ["Ge", 0.3745, 0.1193, 0.3266], ["Ge", 0.3752, 0.6225, 0.3259], ["Ge", 0.8706, 0.1232, 0.3259], ["Ge", 0.8755, 0.6173, 0.324], ["Si", 0.1295, 0.3758, 0.3237], ["Si", 0.1261, 0.877, 0.3241], ["Si", 0.6255, 0.3757, 0.3223], ["Si", 0.6291, 0.882, 0.3242], ["Si", 0.2503, 0.9987, 0.2892], ["Si", 0.2505, 0.5006, 0.289], ["Si", 0.7512, 0.0002, 0.2886], ["Si", 0.75, 0.497, 0.288], ["Ge", 0.9999, 0.2504, 0.2895], ["Ge", 0.0002, 0.7508, 0.289], ["Ge", 0.4974, 0.2486, 0.2891], ["Ge", 0.5014, 0.7528, 0.2898], ["Ge", 0.1264, 0.1236, 0.2526], ["Ge", 0.3736, 0.3764, 0.2526], ["Ge", 0.1264, 0.6236, 0.2526], ["Ge", 0.3736, 0.8764, 0.2526], ["Ge", 0.6264, 0.1236, 0.2526], ["Ge", 0.8736, 0.3764, 0.2526], ["Ge", 0.6264, 0.6236, 0.2526], ["Ge", 0.8736, 0.8764, 0.2526], ["Ge", 0.0014, 0.9986, 0.2157], ["Ge", 0.2486, 0.2514, 0.2157], ["Ge", 0.0014, 0.4986, 0.2157], ["Ge", 0.2486, 0.7514, 0.2157], ["Ge", 0.5014, 0.9986, 0.2157], ["Ge", 0.7486, 0.2514, 0.2157], ["Ge", 0.5014, 0.4986, 0.2157], ["Ge", 0.7486, 0.7514, 0.2157], ["Ge", 0.3736, 0.1236, 0.1796], ["Ge", 0.3736, 0.6236, 0.1796], ["Ge", 0.8736, 0.1236, 0.1796], ["Ge", 0.8736, 0.6236, 0.1796], ["Si", 0.1264, 0.3764, 0.1796], ["Si", 0.1264, 0.8764, 0.1796], ["Si", 0.6264, 0.3764, 0.1796], ["Si", 0.6264, 0.8764, 0.1796], ["Si", 0.2486, 0.9986, 0.1444], ["Si", 0.2486, 0.4986, 0.1444], ["Si", 0.7486, 0.9986, 0.1444], ["Si", 0.7486, 0.4986, 0.1444], ["Ge", 0.0014, 0.2514, 0.1444], ["Ge", 0.0014, 0.7514, 0.1444], ["Ge", 0.5014, 0.2514, 0.1444], ["Ge", 0.5014, 0.7514, 0.1444], ["Ge", 0.1264, 0.1236, 0.1083], ["Ge", 0.3736, 0.3764, 0.1083], ["Ge", 0.1264, 0.6236, 0.1083], ["Ge", 0.3736, 0.8764, 0.1083], ["Ge", 0.6264, 0.1236, 0.1083], ["Ge", 0.8736, 0.3764, 0.1083], ["Ge", 0.6264, 0.6236, 0.1083], ["Ge", 0.8736, 0.8764, 0.1083], ["Ge", 0.0017, 0.9977, 0.07], ["Ge", 0.2477, 0.2518, 0.0713], ["Ge", 0.9992, 0.5008, 0.0718], ["Ge", 0.249, 0.7517, 0.0713], ["Ge", 0.5009, 0.9993, 0.0721], ["Ge", 0.7472, 0.2528, 0.0713], ["Ge", 0.4981, 0.5014, 0.0702], ["Ge", 0.7477, 0.7529, 0.0706], ["Ge", 0.373, 0.1226, 0.0363], ["Ge", 0.3692, 0.626, 0.0335], ["Ge", 0.8687, 0.1219, 0.0349], ["Ge", 0.8706, 0.623, 0.0348], ["Si", 0.1259, 0.3797, 0.0361], ["Si", 0.1319, 0.8768, 0.0335], ["Si", 0.624, 0.3783, 0.0345], ["Si", 0.6239, 0.8797, 0.0349], ["Si", 0.2757, 0.9848, 0.9996], ["Si", 0.2264, 0.5167, 1.0], ["Si", 0.7229, 0.0218, 0.9999], ["Si", 0.765, 0.4807, 0.0001], ["Ge", 0.9797, 0.2722, 0.0016], ["Ge", 0.0217, 0.7271, 0.9995], ["Ge", 0.5143, 0.2316, 0.9999], ["Ge", 0.4808, 0.7738, 0.9985], ["O", 0.5048, 0.2381, 0.6334], ["O", 0.9793, 0.7638, 0.9571], ["O", 0.1551, 0.4533, 0.6465], ["O", 0.9817, 0.4722, 0.4033], ["Ba", 0.3818, 0.6751, 0.8495], ["O", 0.4818, 0.4951, 0.8789], ["Ba", 0.2649, 0.2461, 0.503], ["Ba", 0.8215, 0.7366, 0.5246], ["O", 0.6984, 0.4343, 0.4769], ["O", 0.1265, 0.2598, 0.8194], ["O", 0.6091, 0.965, 0.7032], ["O", 0.7722, 0.3055, 0.3978], ["O", 0.6014, 0.7999, 0.4963], ["O", 0.5213, 0.9564, 0.5823], ["Ba", 0.5356, 0.3091, 0.5681], ["O", 0.2113, 0.8536, 0.8387], ["Ba", 0.0079, 0.9975, 0.9503], ["Ba", 0.9162, 0.1318, 0.5948], ["O", 0.6232, 0.1331, 0.3768], ["O", 0.5255, 0.7295, 0.9577], ["O", 0.7909, 0.7637, 0.398], ["O", 0.2261, 0.012, 0.4816], ["O", 0.723, 0.0387, 0.792], ["Ba", 0.7874, 0.1355, 0.7284], ["Ba", 0.4993, 0.7272, 0.588], ["O", 0.8641, 0.1114, 0.6606], ["O", 0.7534, 0.4439, 0.806], ["Ba", 0.4535, 0.107, 0.7358], ["Ba", 0.6744, 0.0329, 0.5326], ["Ba", 0.8358, 0.5428, 0.601], ["O", 0.1157, 0.1387, 0.3719], ["O", 0.738, 0.2138, 0.5632], ["O", 0.6137, 0.5422, 0.5619], ["Ba", 0.8633, 0.3626, 0.5228], ["O", 0.3115, 0.4879, 0.484], ["O", 0.9553, 0.3481, 0.5966], ["Ba", 0.9613, 0.2286, 0.4289], ["O", 0.1296, 0.8024, 0.716], ["O", 0.995, 0.9785, 0.4041], ["Ba", 0.119, 0.0664, 0.8515], ["Ba", 0.1523, 0.6451, 0.5071], ["O", 0.8352, 0.3794, 0.8866], ["O", 0.953, 0.7179, 0.6294], ["O", 0.3074, 0.1398, 0.885], ["O", 0.6257, 0.0843, 0.8789], ["O", 0.3295, 0.5554, 0.7981], ["Ba", 0.9678, 0.3363, 0.6666], ["Ba", 0.2663, 0.0111, 0.4203], ["O", 0.8426, 0.7142, 0.8838], ["O", 0.8213, 0.5059, 0.6718], ["O", 0.2274, 0.0536, 0.9663], ["O", 0.4646, 0.2606, 0.9578], ["Ba", 0.6044, 0.2362, 0.453], ["O", 0.6211, 0.6324, 0.3698], ["Ba", 0.1369, 0.6729, 0.6643], ["Ba", 0.6424, 0.0552, 0.6435], ["Ba", 0.7495, 0.7586, 0.9408], ["Ba", 0.0749, 0.8248, 0.5845], ["O", 0.775, 0.0897, 0.4664], ["O", 0.5687, 0.8019, 0.8367], ["Ba", 0.3313, 0.3483, 0.8412], ["Ba", 0.5315, 0.5705, 0.5015], ["Ba", 0.4657, 0.0487, 0.9228], ["O", 0.4859, 0.9637, 0.4032], ["O", 0.494, 0.1528, 0.5057], ["Ba", 0.6263, 0.8429, 0.7693], ["Ba", 0.3437, 0.0762, 0.6048], ["Ba", 0.8051, 0.4722, 0.7432], ["O", 0.6392, 0.649, 0.7311], ["O", 0.1197, 0.606, 0.9876], ["O", 0.2813, 0.2517, 0.5681], ["O", 0.5026, 0.4602, 0.4018], ["O", 0.0952, 0.5267, 0.8806], ["O", 0.2796, 0.7501, 0.5498], ["O", 0.9388, 0.0366, 0.8915], ["O", 0.2748, 0.2706, 0.403], ["O", 0.9606, 0.7763, 0.4783], ["Ba", 0.7599, 0.9253, 0.8521], ["O", 0.6255, 0.1207, 0.9865], ["Ba", 0.4959, 0.4752, 0.7589], ["Ba", 0.7493, 0.5186, 0.4206], ["O", 0.7824, 0.9715, 0.9654], ["Ba", 0.0078, 0.7566, 0.4185], ["Ba", 0.9738, 0.4124, 0.8357], ["O", 0.9573, 0.3012, 0.7344], ["Ba", 0.396, 0.9207, 0.5158], ["O", 0.0141, 0.2391, 0.9583], ["Ba", 0.4283, 0.9994, 0.8291], ["Ba", 0.9577, 0.4895, 0.9295], ["Ba", 0.2334, 0.7709, 0.7727], ["Ba", 0.6609, 0.2325, 0.819], ["Ba", 0.4969, 0.4972, 0.9415], ["O", 0.9821, 0.5796, 0.5462], ["O", 0.2484, 0.1713, 0.709], ["Ba", 0.9934, 0.0123, 0.4934], ["O", 0.724, 0.5369, 0.9641], ["O", 0.1857, 0.9352, 0.6316], ["Ba", 0.3231, 0.3356, 0.668], ["O", 0.2515, 0.7849, 0.4022], ["Ba", 0.1015, 0.0031, 0.6864], ["Ba", 0.1586, 0.3004, 0.7563], ["Ba", 0.6079, 0.4404, 0.6687], ["Ba", 0.1477, 0.4328, 0.5823], ["Ba", 0.2334, 0.2637, 0.9361], ["O", 0.2848, 0.4597, 0.9666], ["Ba", 0.7871, 0.7336, 0.6758], ["Ba", 0.4724, 0.7396, 0.6959], ["O", 0.3779, 0.8923, 0.986], ["O", 0.4102, 0.9082, 0.7678], ["Ba", 0.7828, 0.1914, 0.9161], ["O", 0.0256, 0.2535, 0.4898], ["O", 0.4082, 0.5123, 0.7004], ["O", 0.9067, 0.9395, 0.5502], ["O", 0.1331, 0.6153, 0.3711], ["O", 0.4474, 0.2191, 0.7987], ["Ba", 0.0643, 0.7403, 0.8829], ["Ba", 0.6786, 0.9069, 0.4407], ["Ba", 0.2865, 0.4897, 0.4219], ["O", 0.8627, 0.3777, 0.9904], ["O", 0.6451, 0.3122, 0.7259], ["O", 0.5955, 0.687, 0.6457], ["Ba", 0.694, 0.5575, 0.8574]]}, "definitions": "The barrier for holes is the channel's valence edge less the insulator's, and that for electrons is the insulator's conduction edge less the channel's. By our own rule, the glass's valence edge passes over one filled level for every 20 anions, which in oxides usually puts it 0.2 to 0.7 eV under the highest, and with nitrogen can put it further. Its conduction edge passes over up to as many empty levels that are spread over fewer than ten atoms.", "run_times": ["r²SCAN and HSE06 on the channel's crystal in our DFT code (8 atoms): 227 s on 16 vCPUs (AMD EPYC).", "melt, quench and vibrations of the glass with PET-MAD, 6 runs (88 atoms): 935 to 1,506 s each on 4 vCPUs (AMD EPYC).", "r²SCAN relaxation of the glass in our DFT code, 6 runs (88 atoms): 201 to 2,735 s each on 16 vCPUs (AMD EPYC, Intel Xeon).", "levels of the glass in our DFT code, once with HSE06 and twice with dielectric-dependent PBE0, 6 runs (88 atoms): 299 to 526 s each on 16 vCPUs (AMD EPYC, Intel Xeon).", "melt and quench of the insulator on the channel with PET-MAD, 10 runs (210 atoms): 761 to 1,339 s each on 16 vCPUs (AMD EPYC, Intel Xeon).", "r²SCAN relaxation of the stack in our DFT code, 10 runs (210 atoms): 324 to 861 s each on 16 vCPUs (AMD EPYC, Intel Xeon)."]}